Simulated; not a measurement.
{"formula": "MgCd3Te4", "space_group": "P-43m", "property": "barrier to an ion's migration", "of": {"ion": "Mg", "charge": 2, "mechanism": "interstitial", "path": "the easiest"}, "method": {"name": "HSE06 in a supercell, on paths from nudged elastic bands in the learned potential PET-MAD", "program": "The DFT code, with UPET 0.3.1 and ASE 3.30 for the paths", "known_error": "In our tests on 21 barriers of charged defects in insulators, nearly all of them vacancies, HSE06 missed the measured one by 0.16 eV on average and was too low in 17, where r²SCAN missed by 0.13 eV."}, "notes": ["The barrier is the least energy, above the lowest form of one isolated interstitial, at which the hops that were found join into an endless path. The energy to make the interstitial, its binding to other defects, and zero-point motion are left out.", "The potential's own values, the hops' lengths, the neighbours at the saddle and the size corrections come from structures that the learned potential PET-MAD relaxed and DFT didn't. The potential was trained on r²SCAN, and has no notion of charge.", "Each energy has its own size correction, for the strain between the defect and its periodic copies, which the potential finds in a cell of 256 atoms.", "HSE06 samples the supercell's whole zone with one special k-point.", "The search follows a limited number of forms and hops, and can miss a lower path.", "Fixed settings of the search for hops, unless a run says otherwise: BFGS relaxes the defect's forms to 0.015 eV/Å or for 150 steps, whichever comes first. A band starts with 5 to 9 images between its ends, and has springs of 1 eV/Å² and the improved tangent. FIRE moves it to 0.3 eV/Å or for 25 steps, and then, with its top image climbing and looser limits for the others, to 0.04 eV/Å or for 80 steps. A band that passes a resting place is split there. A top image that hasn't settled is then moved on its own, by BFGS. A hop is given up if its ends relax to other places, if over 0.12 eV/Å is left on its top image, or if an atom jumps over 2.2 Å between images. In a larger cell BFGS relaxes each form and saddle to 0.01 eV/Å or for 110 steps, with a saddle kept from moving along its band. Any band still running 120 minutes into the search is stopped, and so is any relaxation at 180 minutes.", "Fixed settings of DFT's correction of a hop: it takes up to 10 quasi-Newton steps, which start from the potential's force constants and move no atom over 0.2 Å. They end once the next is predicted to change the energy by under 0.02 eV, or 0.06 after the last that is allowed, and that change is added. A saddle whose first forces reach 0.15 eV/Å (rms) is also tested by a step off it, if any step is left. HSE06 takes its own such steps after the semilocal functional's, from that one's geometry and force constants wherever it has settled the cell.", "The values leave out spin–orbit coupling.", "The remaining notes are on the crystal's structure and ground state.", "The gap in r²SCAN+rVV10 is typically 20 to 30% too narrow, by our tests.", "With spin–orbit coupling a gap in r²SCAN+rVV10 is usually too narrow, so it needn't be nearer the real one than the gap without."], "caution": "Some of these results are doubtful; see the notes after them.", "structure": {"cell": {"a": 6.496}, "sites": [["Mg", "1a", 0, 0, 0], ["Cd", "3c", 0, 0.5, 0.5], ["Te", "4e", 0.2472, 0.2472, 0.2472]], "relaxed_in": "r²SCAN+rVV10", "starting_structure": "an ordered model of a disordered alloy, made by putting other elements into a structure from the Materials Project or the Crystallography Open Database and relaxing it with the learned potential PET-OMat"}, "values": {"barrier_eV": 0.67, "path_crosses_the_crystal": "in all three directions", "hops_calculated_in_DFT": [{"between": "form A and form C", "length_Å": 2.82, "direction": "along ⟨111⟩", "saddle_above_the_lowest_form_eV": 0.67}], "energy_above_the_lowest_form_eV": {"form A": 0.0, "form B": 0.03}, "neighbours_of_the_moving_ion": {"at_the_limiting_saddle": "3 Te at 2.73 Å and 2 Cd at 3.01 Å", "nearest_other_atom_there": "Mg at 3.07 Å", "nearest_Te_there_had_they_not_moved": "2.67 to 2.74 Å"}, "size_correction_in_the_barrier_eV": 0.0, "by_the_learned_potential_alone": {"barrier_eV": 0.74, "energies_along_the_limiting_hop_without_size_correction_eV": [0.0, 0.16, 0.55, 0.74, 0.68, 0.55, 0.48], "limiting_hop_bows_by_Å": 0.0}}, "ground_state": {"method": "r²SCAN+rVV10", "program": "dft", "energy_above_hull_meV_per_atom": 2, "magnetic_order": "none"}, "notes_on_the_results": {"notes": ["The supercell has 64 atoms and repeats every 13.0 Å, with the crystal's lattice held. The interstitial is made by adding Mg²⁺, against a uniform background charge, so no polaron goes with it. The lattice is r²SCAN+rVV10's, and HSE06's own could give another barrier. Nothing is added to HSE06 for the dispersion forces that the ground state's method has. The potential has no notion of charge, so its own energies may be those of another charge.", "As the potential relaxes it, without DFT, the interstitial can rest in several forms. Form A is at (0.00, 0.00, 0.50), with 4 Te at 2.79 Å and 4 Cd at 3.41 Å. Form B, which is 0.08 eV higher, is at (0.50, 0.50, 0.50), with 4 Te at 2.79 Å and 6 Cd at 3.44 to 3.48 Å. Form C, which is 0.48 eV higher, is at (0.26, 0.26, 0.74), with 6 Te at 3.09 to 3.15 Å and 3 Cd at 3.12 Å.", "For the lowest interstitial, the limiting saddle and the other form, DFT's energy is that of a structure which the potential relaxed and DFT didn't, since DFT's forces on it were already small.", "For comparison, r²SCAN+rVV10 by the DFT code puts the limiting saddle 0.65 eV above the same form of the interstitial, with the same correction for the cell's size, where HSE06 has 0.67. The semilocal functional's forces were already small for the interstitial and the saddle, which it left as the potential had relaxed them.", "On the interstitial and the saddle as the potential had relaxed them, HSE06 found forces of 0.03 and 0.03 eV/Å (rms), so small that the gain from relaxing was only estimated.", "In the supercell the potential has 0.74 eV for the saddle that limits its own easiest path, and on the same structures, with no atom moved, a second potential, PET-OMat, has 0.62 eV."]}, "run_times": {"this_property": ["HSE06 single point (8 atoms, 3×3×3 k-mesh): 8 s on 16 vCPUs (AMD EPYC).", "HSE06 single point, 3 runs (65 atoms, 1 k-point, charged cell): 82 to 92 s each on 32 vCPUs (AMD EPYC), summing to 4.3 min.", "The learned potential PET-MAD, relaxations and nudged elastic bands for an interstitial's hops (65 atoms, at least 3 paths, minima and saddles relaxed again with 257 atoms): 2.2 min on 16 vCPUs (AMD EPYC).", "The learned potential PET-MAD, finite-difference Hessian to precondition DFT's steps, 3 runs (65 atoms): 44 to 45 s each on 4 vCPUs (AMD EPYC), summing to 2.2 min.", "r²SCAN+rVV10 single point, 3 runs (65 atoms, 1 k-point, charged cell): 22 to 23 s each on 16 vCPUs (AMD EPYC), summing to 68 s.", "Together these used 3.4 vCPU-hours."]}}